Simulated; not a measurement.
{"material": "amorphous In₅₀Sn₅₀ oxide", "nominal_atomic_percent": {"In": 18.18, "O": 63.64, "Sn": 18.18}, "how_its_cells_were_made": "The learned potential PET-MAD-S 1.6 cooled 6 melts of about 99 atoms (starting temperature 3500 to 3900 K) at 76 to 690 K/ps, with its pressure corrected to DFT's, to 45% of their starting temperature, and then to 300 K in a few ps. VASP, in r²SCAN+rVV10 without spin, then relaxed each glass's atoms and volume at 0 K. Springs kept the hot anions from pairing. So fast a quench leaves more disorder than a real glass has, and the composition may really crystallise or unmix.", "cell": "Number 2 of 6. One cell's values scatter about the glass's.", "atoms_in_the_cell": {"In": 18, "O": 63, "Sn": 18}, "structure": {"method": "A learned potential's quench, last relaxed in r²SCAN+rVV10 by our DFT code.", "cubic_cell_side_angstrom": 10.81, "positions_angstrom": {"In": [[10.12, 6.0, 1.9], [5.65, 3.33, 10.0], [3.54, 8.18, 6.75], [1.53, 7.99, 3.99], [4.86, 7.83, 9.75], [7.95, 5.41, 4.86], [0.06, 1.92, 8.35], [4.13, 10.23, 4.18], [7.91, 0.65, 6.36], [6.17, 6.06, 7.45], [2.27, 10.35, 8.81], [6.42, 8.44, 1.76], [4.47, 5.96, 4.01], [0.86, 4.88, 6.34], [5.24, 0.45, 8.34], [7.97, 0.98, 10.44], [9.14, 10.64, 3.28], [4.23, 0.62, 0.98]], "O": [[2.45, 9.51, 5.47], [0.84, 0.26, 7.44], [7.02, 7.98, 10.04], [9.14, 9.79, 6.92], [2.61, 9.6, 2.79], [10.76, 10.57, 1.81], [1.05, 3.69, 4.47], [2.73, 1.17, 4.83], [4.2, 9.5, 8.62], [7.28, 10.79, 8.55], [2.96, 7.05, 10.49], [5.54, 8.42, 3.6], [4.4, 6.75, 8.07], [0.47, 6.77, 5.5], [3.37, 4.47, 2.75], [4.64, 9.1, 0.68], [4.8, 6.33, 1.78], [6.87, 4.21, 6.45], [3.12, 7.03, 5.05], [1.81, 8.44, 8.01], [5.39, 0.28, 2.64], [3.35, 1.41, 8.63], [7.64, 6.63, 1.59], [1.58, 5.47, 8.36], [7.96, 5.63, 8.42], [9.52, 4.53, 6.1], [3.65, 4.1, 10.5], [6.03, 3.14, 1.41], [6.19, 5.33, 10.47], [1.53, 3.07, 7.25], [10.74, 9.42, 4.73], [2.4, 10.7, 0.13], [9.17, 9.9, 10.11], [10.17, 3.94, 8.87], [8.1, 2.36, 4.27], [8.3, 9.25, 1.92], [9.83, 7.05, 10.66], [5.98, 1.45, 6.69], [8.45, 7.48, 4.98], [7.52, 2.82, 9.27], [8.05, 1.16, 1.79], [8.86, 4.62, 0.6], [7.0, 8.1, 7.31], [3.64, 4.18, 5.41], [10.03, 1.59, 10.38], [9.2, 2.01, 7.11], [0.89, 5.13, 0.67], [4.68, 3.73, 8.04], [5.98, 6.56, 5.45], [5.06, 2.38, 4.2], [10.47, 1.15, 4.43], [6.36, 4.78, 3.65], [1.41, 2.58, 10.19], [0.97, 8.66, 10.64], [10.63, 7.87, 2.48], [2.28, 6.98, 2.23], [2.72, 1.79, 2.05], [7.56, 10.32, 4.66], [9.94, 7.62, 8.12], [5.62, 1.18, 10.37], [9.34, 4.83, 3.38], [5.08, 9.58, 5.97], [10.76, 2.73, 1.92]], "Sn": [[10.47, 3.61, 0.01], [5.19, 3.14, 6.1], [6.6, 1.93, 2.95], [0.89, 7.15, 9.21], [2.63, 8.6, 1.08], [8.03, 6.18, 10.33], [1.1, 0.16, 5.45], [6.36, 5.08, 1.71], [10.04, 3.04, 3.88], [1.05, 1.22, 1.04], [8.26, 9.0, 8.59], [2.76, 3.46, 8.78], [9.98, 8.13, 6.13], [9.99, 8.93, 0.85], [2.93, 5.44, 1.05], [6.67, 8.52, 5.29], [2.9, 2.92, 3.86], [8.49, 3.78, 7.75]]}}, "density": {"method": "The volume that VASP's r²SCAN+rVV10 gave after the learned potential's quench.", "known_error": "It was 4% from the measured density (root mean square) in 45 oxide glasses and dense films.", "g_per_cm3": 6.85}, "thermal_conductivity": {"method": "Calculated by the harmonic theory of Allen and Feldman, in r²SCAN+rVV10 without spin, by our plane-wave PAW DFT code. That relaxed the cell's atoms again at its volume, to 0.003 eV/Å, and found its force constants by perturbation theory, at 500 eV and Γ. They were interpolated to 4×4×4 wavevectors, with the long-ranged forces of the Born charges. A mode's diffusivity sums its couplings to the others by the heat flux, and we gave that sum's delta function a Gaussian's standard deviation of 1 meV, which is four spacings of the lower half of the modes. The modes have Bose–Einstein statistics, and the structure is frozen at every temperature. Anharmonicity, the long free paths of sound waves, any electrons' heat and a film's interfaces are left out.", "known_error": "It usually reads low, and it failed its check on films. For about 55 bulk oxide glasses at room temperature, it gave a median 0.8 of the measured value, and 0.65 to 1.1 for eight in ten. About a quarter of those were measured as diffusivities, which we multiplied by our own heat capacities. For 19 oxide and nitride films the median was 0.8 too, but that range was 0.5 to 1.6, and it predicted the changes between one laboratory's films no better than assuming none. In–Zn and In–Ga–Zn oxides read 0.45 to 0.75, and no oxide of Hf or Zr could be checked. Other temperatures are nearly unchecked, and the cold values can be much lower still, as Si₃N₄'s was at 100 K.", "at_300_k_w_per_m_k": 0.819, "along_x_y_and_z_at_300_k_w_per_m_k": [0.826, 0.818, 0.814], "by_temperature_w_per_m_k": {"100 K": 0.446, "150 K": 0.593, "200 K": 0.696, "250 K": 0.769, "300 K": 0.819, "400 K": 0.881, "500 K": 0.915, "600 K": 0.935}}, "dielectric_response": {"method": "Perturbation theory in r²SCAN+rVV10 by our DFT code, on a shifted 2×2×2 mesh, with the ions' part from the harmonic modes at Γ. One soft mode can dominate that part in a cell.", "known_error": "These weren't themselves checked against measurements. In 356 oxide cells both constants were a median 2% above those of a method in VASP, whose static constant erred by about 25% against measured oxides. That one was 1.6 to 1.8 times too high for five of nine films with much La or Zr, and only 0.4 to 0.6 of the four highest measured constants, those of Nb₂O₅, SrTa₂O₆, LaLuO₃ and a bismuth borate.", "electronic_dielectric_constant": 4.5, "static_dielectric_constant": 17.4, "mean_born_charges_e": {"In": 3.37, "O": -2.13, "Sn": 4.07}}, "notes_on_the_results": {"remarks": ["2 of the 6 melts showed Bragg peaks at first, and ended amorphous only when cooled again, faster."]}, "run_times": ["r²SCAN+rVV10 relaxation, perturbation theory with a field and Allen–Feldman sums in our DFT code (99 atoms): 634 s on 16 vCPUs (AMD EPYC)."]}